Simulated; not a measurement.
{"material": "amorphous Si₇₈Zn₂₂ oxide", "family": "silicate glasses and oxynitrides", "design": {"base": "Si", "second": "Zn", "second_percent": 22, "third": null, "third_percent": 0, "fourth": null, "fourth_percent": 0, "nitrogen": 0}, "nominal_atomic_percent": {"O": 64.03, "Si": 28.06, "Zn": 7.91}, "method": "One cell of this glass, which learned potentials quenched from the melt and DFT then relaxed. One cell's values scatter about the glass's. Springs kept the hot anions from pairing. So fast a quench leaves more disorder than a real glass has, and the composition may really crystallise or unmix. VASP then calculated the cells in r²SCAN+rVV10 at one k-point, without spin. A cell counts as relaxed if no force is over 0.15 eV/Å. A learned potential proposes how the ions follow a strain or a field, and directions in which it slides are pinned. That can leave one cell's modulus a fifth too high. The moduli are Voigt's averages, an upper bound. Neighbours are counted within 1.32 times the cation's usual distance to its three nearest anions, and their means are over the cations. The mean bond length averages each kind of bond's median. The formation energy is from the elements' crystals and molecules, whose runs had their own cutoff and k-meshes, with no correction. The electrons' responses are plain r²SCAN's. The spectrum is of independent electrons on a finer mesh, with the empty bands raised by HSE06's shift. Tauc's line is fitted where α is 30,000 to 200,000 per cm, and no gap is given where it ends well below the cells' lowest transitions. The index is at 633 nm, from ε∞ in a finite field, with that spectrum's dispersion.", "check_against_measurements": {"summary": "Against measurements on dense films and bulk glasses of oxides and oxynitrides, this method's mean error, and its root-mean-square error in a change, were: density 1% low and 5% (45 cases); Young's modulus 18% low and 21% (29 cases); index 1% high and 3% (34 cases); dielectric constant κ 3% low and 37% (76 cases); Tauc gap 13% low and 23% (31 cases, and 1 with no value). Over amorphous materials of all sorts, they were 1% high and 2% for 50 bond lengths, and 1% high and 13% for 53 coordination numbers. No formation energy or thermal conductivity was compared.", "properties": {"density": {"bar": "met", "least_change_taken_as_resolved": "12%"}, "Young's modulus": {"bar": "missed, with an error in a change of 21% (23% among films), against a bar of 11% and 64% for predicting no change", "least_change_taken_as_resolved": "26%"}, "refractive index": {"bar": "missed, with an error in a change of 4.1% among films, against a bar of 3.5% and 19% for predicting no change", "least_change_taken_as_resolved": "7%"}, "dielectric constant κ": {"bar": "missed, with an error in a change of 37% (45% among films), against a bar of 15% and 90% for predicting no change", "least_change_taken_as_resolved": "45%"}, "Tauc gap": {"bar": "missed, with an error in a change of 23%, against a bar of 9% and 39% for predicting no change", "least_change_taken_as_resolved": "26%"}, "mean bond length": {"bar": "missed, with an error in a change of 2.7% among films, against a bar of 2% and 22% for predicting no change", "least_change_taken_as_resolved": "4%"}, "mean coordination number": {"bar": "missed, with an error in a change of 13% (15% among films), against a bar of 10% and 69% for predicting no change", "least_change_taken_as_resolved": "17%"}}}, "atoms_in_the_cell": {"O": 64, "Si": 28, "Zn": 8}, "density_g_per_cm3": 2.618, "youngs_modulus_gpa": 61.319, "mean_coordination": 3.944, "mean_bond_length_angstrom": 1.693, "formation_energy_ev_per_atom": -2.719, "static_dielectric_constant": 4.98, "refractive_index": 1.514, "tauc_gap_ev": 4.897, "bulk_modulus_gpa": 34.981, "shear_modulus_gpa": 25.384, "electronic_dielectric_constant": 2.261, "hse06_gap_between_levels_at_gamma_ev": 4.752, "failures": [], "structure_from_the_learned_potential": {"cubic_cell_side_angstrom": 11.429, "positions_angstrom": {"O": [[10.564, 3.296, 2.675], [1.746, 4.204, 7.618], [8.932, 8.571, 9.562], [5.43, 8.059, 2.062], [5.502, 10.151, 3.856], [8.83, 3.652, 4.547], [2.049, 3.739, 10.084], [2.142, 4.745, 0.971], [3.637, 8.775, 9.563], [2.819, 2.324, 6.071], [1.831, 6.99, 5.159], [7.252, 6.627, 0.866], [3.582, 8.87, 5.112], [5.818, 8.288, 10.903], [4.321, 2.148, 3.769], [4.695, 6.959, 7.989], [3.848, 4.792, 5.232], [9.124, 10.321, 2.964], [3.9, 9.893, 0.408], [8.879, 2.494, 0.793], [8.275, 11.078, 9.887], [10.783, 8.312, 7.368], [4.565, 6.156, 0.41], [2.488, 6.262, 9.201], [0.73, 3.727, 5.308], [4.289, 4.338, 2.281], [6.554, 5.571, 9.21], [11.37, 5.054, 11.072], [8.151, 3.471, 8.723], [6.797, 1.217, 8.541], [1.76, 1.295, 3.839], [6.303, 2.715, 1.871], [5.566, 10.717, 9.91], [7.064, 3.892, 11.079], [10.563, 0.805, 1.784], [6.734, 1.248, 11.226], [0.443, 1.834, 7.125], [2.996, 6.742, 2.392], [7.644, 9.248, 4.739], [9.853, 6.919, 0.676], [9.309, 1.454, 7.562], [3.078, 10.251, 2.927], [0.286, 2.703, 0.447], [3.877, 1.887, 1.239], [10.214, 8.833, 4.882], [8.657, 7.709, 2.897], [2.412, 8.207, 7.435], [5.529, 6.536, 4.494], [8.687, 5.103, 2.278], [7.369, 1.448, 4.055], [7.253, 2.581, 6.402], [1.091, 9.529, 5.635], [10.536, 5.669, 3.975], [10.862, 9.924, 9.582], [3.645, 0.081, 5.211], [4.225, 4.431, 8.612], [9.007, 5.486, 10.082], [0.201, 9.933, 2.229], [6.051, 5.106, 6.722], [6.292, 3.93, 4.415], [11.079, 7.151, 9.694], [9.577, 10.1, 0.456], [10.597, 10.814, 6.844], [10.364, 1.15, 5.03]], "Si": [[7.25, 2.587, 0.57], [7.432, 2.838, 4.815], [1.121, 4.029, 11.374], [8.633, 6.611, 1.697], [7.704, 4.601, 9.776], [10.298, 6.175, 10.731], [7.892, 2.178, 7.797], [2.643, 4.655, 8.885], [6.818, 0.338, 9.889], [4.719, 2.767, 2.303], [10.539, 1.005, 6.603], [4.759, 9.442, 10.513], [10.475, 8.441, 8.948], [3.311, 7.535, 8.585], [8.97, 8.972, 3.875], [9.631, 4.496, 3.446], [5.433, 5.06, 5.208], [2.216, 8.379, 5.861], [3.148, 1.551, 4.704], [3.993, 10.236, 4.31], [5.782, 7.242, 0.718], [10.254, 10.631, 1.822], [3.494, 5.482, 1.463], [10.973, 9.418, 6.179], [9.364, 9.995, 10.298], [1.44, 3.009, 6.58], [10.388, 2.34, 1.336], [5.379, 5.488, 8.119]], "Zn": [[0.076, 2.308, 4.138], [3.467, 6.329, 4.223], [7.132, 11.114, 4.314], [0.623, 5.59, 4.992], [3.533, 8.582, 1.929], [3.816, 0.112, 1.206], [1.246, 10.984, 3.295], [6.177, 8.199, 3.91]]}}, "structure_relaxed_by_dft": {"cubic_cell_side_angstrom": 11.396, "positions_angstrom": {"O": [[10.532, 3.289, 2.674], [1.725, 4.215, 7.603], [8.925, 8.539, 9.53], [5.386, 8.012, 2.066], [5.5, 10.158, 3.76], [8.818, 3.627, 4.585], [2.086, 3.726, 10.062], [2.109, 4.718, 0.993], [3.622, 8.763, 9.541], [2.828, 2.313, 6.088], [1.827, 6.994, 5.145], [7.218, 6.585, 0.86], [3.604, 8.852, 5.09], [5.788, 8.261, 10.883], [4.349, 2.138, 3.785], [4.66, 6.963, 7.909], [3.844, 4.769, 5.241], [9.034, 10.286, 2.969], [3.879, 9.874, 0.43], [8.854, 2.515, 0.782], [8.278, 11.05, 9.878], [10.799, 8.288, 7.346], [4.526, 6.122, 0.405], [2.482, 6.263, 9.17], [0.758, 3.732, 5.271], [4.249, 4.339, 2.318], [6.527, 5.612, 9.175], [11.335, 4.993, 11.011], [8.088, 3.511, 8.592], [6.794, 1.225, 8.539], [1.791, 1.265, 3.851], [6.278, 2.756, 1.852], [5.57, 10.678, 9.888], [7.043, 3.866, 10.985], [10.503, 0.793, 1.79], [6.726, 1.23, 11.223], [0.431, 1.849, 7.092], [2.948, 6.731, 2.391], [7.598, 9.2, 4.752], [9.827, 6.853, 0.681], [9.258, 1.486, 7.442], [3.036, 10.231, 2.938], [0.295, 2.666, 0.453], [3.845, 1.884, 1.26], [10.172, 8.806, 4.88], [8.627, 7.666, 2.892], [2.389, 8.242, 7.409], [5.509, 6.516, 4.468], [8.633, 5.06, 2.297], [7.404, 1.449, 3.952], [7.132, 2.498, 6.329], [1.094, 9.542, 5.567], [10.484, 5.66, 3.992], [10.859, 9.895, 9.57], [3.671, 0.073, 5.224], [4.225, 4.436, 8.556], [8.99, 5.464, 10.014], [0.162, 9.88, 2.334], [6.07, 5.1, 6.685], [6.29, 3.934, 4.358], [11.072, 7.121, 9.672], [9.57, 10.029, 0.48], [10.571, 10.787, 6.847], [10.419, 1.073, 4.954]], "Si": [[7.225, 2.595, 0.557], [7.4, 2.815, 4.764], [1.128, 3.987, 11.339], [8.596, 6.563, 1.695], [7.672, 4.609, 9.696], [10.278, 6.133, 10.689], [7.831, 2.179, 7.721], [2.647, 4.656, 8.857], [6.813, 0.335, 9.879], [4.701, 2.77, 2.308], [10.517, 1.003, 6.546], [4.737, 9.428, 10.504], [10.476, 8.414, 8.927], [3.292, 7.541, 8.548], [8.92, 8.922, 3.88], [9.594, 4.473, 3.462], [5.429, 5.04, 5.181], [2.226, 8.384, 5.83], [3.171, 1.544, 4.719], [4.011, 10.22, 4.283], [5.747, 7.202, 0.718], [10.211, 10.587, 1.858], [3.458, 5.465, 1.474], [10.945, 9.401, 6.161], [9.357, 9.956, 10.286], [1.446, 3.018, 6.559], [10.354, 2.326, 1.335], [5.369, 5.505, 8.064]], "Zn": [[0.129, 2.311, 4.093], [3.461, 6.307, 4.21], [7.158, 11.075, 4.192], [0.611, 5.605, 5.001], [3.488, 8.555, 1.913], [3.726, 0.096, 1.324], [1.182, 10.873, 3.503], [6.154, 8.172, 3.889]]}}, "run_times": ["melt and quench on the learned potential PET-MAD-S 1.6 (with VASP's single points, to correct its pressure), 6 runs (100 atoms): 5,535 to 5,880 s each on 4 vCPUs (AMD EPYC).", "r²SCAN+rVV10 relaxation in VASP, 6 runs (100 atoms): 511 to 3,012 s each on 16 vCPUs (AMD EPYC).", "r²SCAN response to a field in VASP, 4 runs (100 atoms): 1,295 to 1,739 s each on 16 vCPUs (AMD EPYC).", "r²SCAN response to a field in VASP (again, by damped steps, as the Born charges had missed their sum rule), 3 runs (100 atoms): 1,058 to 1,647 s each on 16 vCPUs (AMD EPYC, Intel Xeon).", "r²SCAN+rVV10 force constants in VASP, 4 runs (100 atoms): 1,351 to 2,055 s each on 16 vCPUs (AMD EPYC, Intel Xeon).", "r²SCAN+rVV10 elastic constants in VASP, 6 runs (100 atoms): 1,616 to 2,989 s each on 16 vCPUs (AMD EPYC).", "HSE06 levels in VASP, 4 runs (100 atoms): 176 to 262 s each on 16 vCPUs (AMD EPYC, Intel Xeon).", "r²SCAN optical spectrum in VASP, 4 runs (100 atoms): 420 to 949 s each on 16 vCPUs (AMD EPYC, Intel Xeon)."]}